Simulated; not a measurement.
{"formula": "Sr2MgUS5", "space_group": "Cmc2_1", "property": "electric field gradients and quadrupole couplings", "method": {"name": "r²SCAN", "program": "dft", "known_error": "In our tests on 74 crystals, none a known magnet or with a U, 83 quadrupole couplings lay typically 10% from the measured ones, but small ones can be far off, and in four salts with nearly degenerate d orbitals Fe's Mössbauer splittings were mostly 1.6 to 3 times too large."}, "notes": ["The gradients are for atoms at rest. Vzz is the tensor's principal value of largest size. A coupling is the size of eQVzz/h, for the isotope's tabulated quadrupole moment Q (Stone, IAEA, INDC(NDS)-0833, 2021). A site's number counts its element's sites in the structure's order.", "Spin–orbit coupling is left out, which can move the gradients at and beside U. In our tests it moved some heavy elements' by next to nothing, and Bi's in Bi₂Se₃ by over half.", "The gradients are those of the magnetic state, whose order, uneven filling of the orbitals or slight distortion can give a site a gradient or an asymmetry that the structure's symmetry forbids. Where it makes a site's atoms differ, the largest is given. An NQR line leaves out the hyperfine field of that order, which would split it.", "The remaining notes are on the crystal's structure and ground state.", "A partly filled 5f shell has several states in r²SCAN, and a calculation can end in one that is up to 0.1 eV per atom above the lowest, with another gap and another ranking of the magnetic orders.", "The ground state's moments on uranium are the spins alone, without the orbital moments that spin–orbit coupling brings. The real moments on uranium, and their order, may be quite different, or they may vanish.", "r²SCAN puts the filled 5f levels of uranium too high and the empty ones too low, so the real gap may be much wider than r²SCAN's.", "r²SCAN can choose the wrong magnetic order, or give one to a crystal that really has none."], "caution": "Some of these results are doubtful; see the notes after them.", "values": {"sites": {"Sr1": {"Vzz_1e21_V_per_m2": -4.92, "asymmetry": 1.0, "isotope": "87Sr", "quadrupole_coupling_size_MHz": 36.2, "highest_NQR_line_MHz": 5.52}, "Sr2": {"Vzz_1e21_V_per_m2": 3.73, "asymmetry": 0.31, "isotope": "87Sr", "quadrupole_coupling_size_MHz": 27.5, "highest_NQR_line_MHz": 4.55}, "Mg": {"Vzz_1e21_V_per_m2": 2.27, "asymmetry": 0.47, "Vzz_axis": "towards a neighbouring S", "isotope": "25Mg", "quadrupole_coupling_size_MHz": 10.9, "highest_NQR_line_MHz": 3.15}, "U": {"Vzz_1e21_V_per_m2": null}, "S1": {"Vzz_1e21_V_per_m2": -1.07, "asymmetry": 0.72, "isotope": "33S", "quadrupole_coupling_size_MHz": 1.79, "highest_NQR_line_MHz": 0.968}, "S2": {"Vzz_1e21_V_per_m2": -1.36, "asymmetry": 0.04, "isotope": "33S", "quadrupole_coupling_size_MHz": 2.28, "highest_NQR_line_MHz": 1.14}, "S3": {"Vzz_1e21_V_per_m2": 1.24, "asymmetry": 0.52, "isotope": "33S", "quadrupole_coupling_size_MHz": 2.08, "highest_NQR_line_MHz": 1.08}, "S4": {"Vzz_1e21_V_per_m2": 1.7, "asymmetry": 0.4, "isotope": "33S", "quadrupole_coupling_size_MHz": 2.86, "highest_NQR_line_MHz": 1.47}, "S5": {"Vzz_1e21_V_per_m2": 1.12, "asymmetry": 0.89, "isotope": "33S", "quadrupole_coupling_size_MHz": 1.87, "highest_NQR_line_MHz": 1.05}}}, "structure": {"cell": {"a": 4.113, "b": 16.982, "c": 12.635}, "sites": [["Sr", "4a", 0, 0.1034, 0], ["Sr", "4a", 0, 0.1278, 0.3855], ["Mg", "4a", 0, 0.4761, 0.2277], ["U", "4a", 0, 0.2129, 0.6747], ["S", "4a", 0, 0.0574, 0.6357], ["S", "4a", 0, 0.2815, 0.0308], ["S", "4a", 0, 0.3062, 0.3136], ["S", "4a", 0, 0.3703, 0.6866], ["S", "4a", 0, 0.4965, 0.9124]], "relaxed_in": "r²SCAN", "starting_structure": "a calculated one from the Alexandria database"}, "ground_state": {"method": "r²SCAN", "program": "dft", "energy_above_hull_meV_per_atom": 40, "magnetic_order": "ferromagnetic"}, "notes_on_the_results": {"notes": ["In 10²¹ V/m², Vzz comes out as −8.36 (asymmetry 0.07) at U. That isn't given as a value, since the f shell may be partly filled, and this calculation can't be relied on for which of its orbitals are filled.", "Where the asymmetry is near 1, Vzz's sign and axis say little.", "The remaining notes are on the crystal's structure and ground state.", "The gap depends on the magnetic order: on the k-points of the final runs in r²SCAN, an order with opposed spins at +9.0 meV per U has a gap about 0.6 eV wider than the given order's."]}, "run_times": {"this_property": ["r²SCAN single point with electric field gradients (18 atoms, 144 k-points, spin-polarised): 2.0 min on 16 vCPUs (Intel Xeon)."]}}